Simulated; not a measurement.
{"material": "amorphous Ti₇₅Ta₂₅ oxide", "nominal_atomic_percent": {"O": 68.0, "Ta": 8.0, "Ti": 24.0}, "how_its_cells_were_made": "The learned potential PET-MAD-S 1.6 cooled 6 melts of about 100 atoms (starting temperature 3600 to 4300 K) at 79 to 94 K/ps, with its pressure corrected to DFT's, to 45% of their starting temperature, and then to 300 K in a few ps. VASP, in r²SCAN+rVV10 without spin, then relaxed each glass's atoms and volume at 0 K. Springs kept the hot anions from pairing. So fast a quench leaves more disorder than a real glass has, and the composition may really crystallise or unmix.", "cell": "Number 3 of 6. One cell's values scatter about the glass's.", "atoms_in_the_cell": {"O": 68, "Ta": 8, "Ti": 24}, "structure": {"method": "A learned potential's quench, last relaxed in r²SCAN+rVV10 by our DFT code.", "cubic_cell_side_angstrom": 10.782, "positions_angstrom": {"O": [[9.44, 7.62, 10.72], [4.14, 10.07, 10.68], [4.83, 1.69, 2.7], [9.44, 4.64, 0.95], [3.62, 2.34, 5.49], [8.62, 6.7, 3.1], [3.77, 5.64, 7.19], [5.09, 3.67, 8.57], [5.5, 6.96, 5.28], [8.76, 1.01, 10.27], [7.21, 1.02, 3.77], [2.14, 5.66, 1.97], [3.59, 0.65, 7.83], [1.64, 4.35, 5.57], [0.81, 8.91, 3.72], [4.96, 7.54, 0.67], [0.86, 6.36, 10.39], [7.51, 6.49, 0.57], [3.33, 6.46, 9.6], [3.6, 5.05, 4.29], [4.1, 2.03, 10.41], [6.29, 3.69, 3.88], [10.77, 7.31, 2.07], [2.31, 0.39, 1.99], [1.87, 3.82, 9.78], [0.14, 9.75, 0.45], [6.71, 3.91, 1.15], [7.33, 4.71, 7.09], [9.86, 1.3, 5.17], [4.05, 10.66, 4.61], [6.09, 9.11, 3.78], [1.68, 0.73, 4.67], [8.97, 5.86, 8.83], [2.47, 3.01, 3.04], [0.16, 1.58, 8.02], [9.85, 7.27, 5.84], [2.27, 8.19, 0.91], [3.4, 7.98, 3.52], [5.71, 6.05, 2.67], [6.42, 1.59, 0.62], [4.8, 8.42, 8.61], [8.45, 2.45, 7.13], [6.13, 0.24, 9.02], [6.26, 6.1, 9.24], [3.32, 8.35, 6.32], [8.33, 10.34, 7.42], [10.28, 8.52, 8.6], [0.05, 3.77, 3.32], [10.69, 2.18, 0.58], [1.32, 6.62, 7.37], [9.06, 9.34, 4.14], [7.43, 3.39, 9.63], [8.56, 3.46, 4.72], [0.78, 6.3, 4.25], [7.64, 7.92, 7.64], [8.49, 2.41, 2.14], [4.46, 4.65, 0.32], [2.13, 8.6, 9.12], [10.46, 0.71, 2.82], [10.59, 10.0, 6.3], [6.12, 1.75, 6.3], [5.38, 4.31, 5.97], [9.88, 3.44, 9.5], [10.14, 4.54, 6.83], [1.68, 0.88, 10.18], [7.31, 9.0, 9.86], [7.61, 10.04, 1.56], [5.57, 9.82, 6.37]], "Ta": [[8.69, 3.03, 0.3], [4.57, 8.57, 4.86], [6.36, 9.35, 8.08], [3.1, 1.29, 3.4], [7.29, 0.03, 10.63], [4.55, 0.82, 6.24], [10.01, 7.66, 3.92], [5.56, 3.22, 10.4]], "Ti": [[1.66, 4.58, 3.5], [9.63, 2.46, 3.66], [9.42, 8.77, 7.12], [0.61, 0.51, 1.19], [2.32, 5.37, 10.66], [0.4, 5.79, 6.11], [6.51, 2.38, 2.63], [9.59, 0.98, 7.0], [5.57, 5.2, 7.82], [3.43, 4.22, 5.95], [0.69, 2.43, 9.61], [0.46, 8.21, 10.21], [3.4, 0.58, 9.69], [8.9, 4.19, 8.08], [7.94, 7.11, 9.53], [9.25, 6.39, 1.33], [5.78, 5.95, 0.9], [2.89, 7.41, 7.83], [7.14, 3.25, 5.86], [7.51, 10.08, 3.35], [0.21, 10.58, 4.51], [1.88, 7.55, 2.52], [5.41, 5.39, 4.27], [3.75, 8.31, 10.41]]}}, "density": {"method": "The volume that VASP's r²SCAN+rVV10 gave after the learned potential's quench.", "known_error": "It was 4% from the measured density (root mean square) in 45 oxide glasses and dense films.", "g_per_cm3": 4.88}, "thermal_conductivity": {"method": "Calculated by the harmonic theory of Allen and Feldman, in r²SCAN+rVV10 without spin, by our plane-wave PAW DFT code. That relaxed the cell's atoms again at its volume, to 0.003 eV/Å, and found its force constants by perturbation theory, at 500 eV and Γ. They were interpolated to 4×4×4 wavevectors, with the long-ranged forces of the Born charges. A mode's diffusivity sums its couplings to the others by the heat flux, and we gave that sum's delta function a Gaussian's standard deviation of 1.2 meV, which is four spacings of the lower half of the modes. The modes have Bose–Einstein statistics, and the structure is frozen at every temperature. Anharmonicity, the long free paths of sound waves, any electrons' heat and a film's interfaces are left out.", "known_error": "It usually reads low, and it failed its check on films. For about 55 bulk oxide glasses at room temperature, it gave a median 0.8 of the measured value, and 0.65 to 1.1 for eight in ten. About a quarter of those were measured as diffusivities, which we multiplied by our own heat capacities. For 19 oxide and nitride films the median was 0.8 too, but that range was 0.5 to 1.6, and it predicted the changes between one laboratory's films no better than assuming none. In–Zn and In–Ga–Zn oxides read 0.45 to 0.75, and no oxide of Hf or Zr could be checked. Other temperatures are nearly unchecked, and the cold values can be much lower still, as Si₃N₄'s was at 100 K.", "at_300_k_w_per_m_k": 0.931, "along_x_y_and_z_at_300_k_w_per_m_k": [0.925, 0.92, 0.946], "by_temperature_w_per_m_k": {"100 K": 0.425, "150 K": 0.61, "200 K": 0.749, "250 K": 0.853, "300 K": 0.931, "400 K": 1.03, "500 K": 1.09, "600 K": 1.13}}, "dielectric_response": {"method": "Perturbation theory in r²SCAN+rVV10 by our DFT code, on a shifted 2×2×2 mesh, with the ions' part from the harmonic modes at Γ. One soft mode can dominate that part in a cell.", "known_error": "These weren't themselves checked against measurements. In 356 oxide cells both constants were a median 2% above those of a method in VASP, whose static constant erred by about 25% against measured oxides. That one was 1.6 to 1.8 times too high for five of nine films with much La or Zr, and only 0.4 to 0.6 of the four highest measured constants, those of Nb₂O₅, SrTa₂O₆, LaLuO₃ and a bismuth borate.", "electronic_dielectric_constant": 5.01, "static_dielectric_constant": 23.9, "mean_born_charges_e": {"O": -2.64, "Ta": 6.32, "Ti": 5.36}}, "run_times": ["r²SCAN+rVV10 relaxation, perturbation theory with a field and Allen–Feldman sums in our DFT code (100 atoms): 648 s on 16 vCPUs (AMD EPYC)."]}